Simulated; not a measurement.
{"formula": "BaMgNiF6", "space_group": "P-31c", "property": "band gap and magnetic moments under pressure", "method": {"name": "r²SCAN+U (U = 2.4 eV on Ni), from cells of slightly less and more volume with the shape and atoms relaxed, at 0 K", "program": "dft", "known_error": "In our tests of r²SCAN on nine mostly stiff crystals without moments, the gap's dE/d ln V was on average 1.0 eV from the measured one and its dE/dP 7 meV per GPa, though a soft crystal's error per GPa can be many times that, and those tests say nothing of a magnet's slopes."}, "notes": ["The remaining notes are on the crystal's structure and ground state.", "In our tests on five chlorides and bromides, the gap in r²SCAN with a U was up to 1.5 eV too narrow. We have tested no fluoride, whose gap may be several eV too narrow.", "r²SCAN+U can choose the wrong magnetic order, or give one to a crystal that really has none."], "caution": "Some of these results are doubtful; see the notes after them.", "values": {"gap_slope_with_pressure_meV_per_GPa": 7.2, "gap_slope_with_log_volume_eV": -0.5, "least_direct_gap_slope_with_log_volume_eV": -0.52, "log_moment_slope_with_log_volume": -0.01, "hydrostatic_bulk_modulus_GPa": 69.0}, "structure": {"cell": {"a": 5.296, "c": 11.162}, "sites": [["Ba", "2b", 0, 0, 0], ["Mg", "2c", "1/3", "2/3", 0.25], ["Ni", "2d", "2/3", "1/3", 0.25], ["F", "12i", 0.0032, 0.3791, 0.1502]], "relaxed_in": "r²SCAN+U (U = 2.4 eV on Ni)", "starting_structure": "a calculated one from the Alexandria database"}, "ground_state": {"method": "r²SCAN+U", "program": "dft", "energy_above_hull_meV_per_atom": 28, "band_gap_eV": 5.48, "magnetic_order": "ferromagnetic", "kind_of_order_is_decided_in_this_method": false}, "notes_on_the_results": {"notes": ["With 2% less and more volume (steps of 0.02 in ln V), and the shape and atoms relaxed, in the same magnetic order, the pressure changes by +1.43 and −1.33 GPa, which is a bulk modulus of 69.0 GPa. Each 1% of volume changes a by 0.28% and c by 0.44%.", "The r²SCAN+U gap changes by +9 meV when squeezed and by −11 meV when stretched, so dE/d ln V is −0.50 eV and dE/dP is 7.2 meV per GPa.", "The gap stays direct, so the least direct gap has nearly the same slope.", "The integral of the spin density's size, which is 0.23 μB per atom, changes by +0.02% when squeezed and by −0.02% when stretched, so d ln m/d ln V is −0.01. The net moment doesn't change.", "A slope of under 1 eV in the volume is within the method's error, so even its sign is unsure.", "The remaining notes are on the crystal's structure and ground state.", "The magnetic order is undecided, since the lowest states are too close to rank with confidence."]}, "run_times": {"this_property": ["r²SCAN+U relaxation in a fixed cell, 7 runs (18 atoms, 196 k-points, spin-polarised): from 15 s (1 step) to 27 s (4 steps) on 16 vCPUs (AMD EPYC), summing to 2.4 min.", "r²SCAN+U single point with band energies, 3 runs (18 atoms, 196 k-points, bands at 33 k-points, spin-polarised): 17 to 18 s each on 16 vCPUs (AMD EPYC), summing to 52 s.", "Together these used 51 vCPU-minutes."]}}